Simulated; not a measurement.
{"material": "amorphous SiO₂/largely crystalline HfO₂ with an oxide layer of 50% Ba and 50% Ga", "family": "dipole layers between amorphous silica and largely crystalline hafnia", "design": {"dopant": "Ga", "codopant": "Ba", "share": 50}, "added_cations_1e14_per_cm2": {"Ba": 3.63, "Ga": 3.63}, "method": "Learned potentials made this structure. NEP89 quenched the two films, and PET-MAD relaxed them, and then, with every mass set to 25 u, melted the middle of the stack at 5000 K, held it at 3200 K for 4.5 ps, cooled it to 1400 K in 9 ps and then to 100 K, and relaxed it. r²SCAN at 500 eV (PAW, Γ point, dipole correction) then relaxed it for up to 12 steps, towards 0.12 eV/Å. Atoms tagged 0 stayed where the potentials put them, and those tagged 2 moved as one body. The undoped stacks' and crystalline oxides' values were calculated beforehand in the DFT code, with the same PAW files. A threshold shift is the vacuum step of a blank, which is the same stack with a layer of HfO₂, less this stack's.", "check_against_measurements": "This method missed its check: for six elements, differences between mean shifts were 0.32 V off, where 0.25 was allowed and predicting no change gives 0.44. That supports a large change's direction, and not its size. The other quantities are unchecked. No measured shift was compared for Ba. No measured shift was compared for Ga.", "limits": "There is no silicon channel, gate metal or fixed charge, and the layer was put at the interface by hand. The potentials have no explicit long-range electrostatics. PET-MAD's energies favour large dipoles more than r²SCAN's do, so it probably exaggerates differences between layers. The slab's free faces can set its gap. The melt's height is fixed by an assumed volume for each oxide, which the added thickness mostly repeats.", "note": "This is one small glass. Its step scatters from glass to glass by 0.6 to 1.2 V, depending on the layer, so only the mean of many is a prediction. A state's shares are as the DFT code divides it among the atoms, and another division would give other shares.", "zero_of_the_shifts": "The blank only adds HfO₂ to HfO₂, which should shift nothing, yet its vacuum step lies 0.26 ± 0.05 V from that of the stack with no layer, for an unknown cause. So the zero of these shifts is unsure by about that much, and those from the blank were mostly more negative than the measured ones.", "threshold_shift_of_all_cells_V": {"mean": -0.695, "standard_error": 0.082, "cells": 128, "mean_from_the_stack_with_no_layer": -0.43}, "r2SCAN": {"vacuum_step_hafnia_less_silica_eV": -1.214, "slab_gap_eV": 4.397, "highest_filled_state_shares": {"O": 0.95, "Si": 0.0, "Hf": 0.04, "Ga": 0.0, "Ba": 0.0}, "lowest_empty_state_shares": {"O": 0.63, "Si": 0.08, "Hf": 0.09, "Ga": 0.12, "Ba": 0.08}, "threshold_shift_V": -0.714, "largest_force_left_eV_per_angstrom": 0.056, "dopants": {"Ba": {"effective_coordination_number": 5.28, "oxygen_bond_angstrom": 2.685, "share_of_its_oxygens_on_Si": 0.5, "share_of_its_oxygens_on_Hf": 0.5}, "Ga": {"effective_coordination_number": 3.88, "oxygen_bond_angstrom": 1.831, "share_of_its_oxygens_on_Si": 0.57, "share_of_its_oxygens_on_Hf": 0.29}}, "Si_O_Si_bridges": 42, "oxygens_on_one_Si": 12, "O_O_bonds": 0}, "structure_from_the_learned_potentials": {"cell_angstrom": [10.5, 10.5, 29.0], "elements": "O O O O Si O O Si Si Si O O Si O O O O Si Si O O O O O Si Si O Si O O O O O Si Si Si O Si Si Si Si O O O O O O Si O O O O O O O O O O Si Si Si O O Si O O Si O O O Si O O O O O Hf O O Hf O O O O Hf O O O O O O O Hf O Hf O Hf O O Hf O O Hf Hf Hf Hf O Hf Hf O O Hf O O Hf O O O O O O Hf Hf O Hf O O O O O Hf Hf Hf O O Hf O Hf O O Hf O O O O O O Ga O Ga O Ba O Ga Ba O Ba O O O Ga Ba", "tags": "101101000001100010010001011001010111111110001101100101011110111010010001211112222122122111112211122211121112211212122121211121121212222212211222111111111111111111", "positions_angstrom": [[2.612, 7.224, 10.25], [8.428, 9.501, 7.435], [0.537, 8.913, 14.78], [2.833, 3.111, 11.329], [6.46, 1.243, 5.958], [8.402, 7.536, 12.414], [7.334, 5.438, 5.675], [0.918, 10.482, 6.473], [5.293, 10.36, 8.203], [8.407, 6.592, 6.134], [3.147, 2.494, 6.042], [9.227, 7.622, 16.504], [7.263, 7.911, 11.28], [2.041, 4.934, 6.012], [6.105, 4.55, 7.925], [6.341, 0.931, 7.551], [5.275, 10.365, 9.798], [0.314, 2.493, 8.285], [7.405, 8.448, 8.13], [1.857, 9.687, 10.221], [0.814, 1.424, 7.195], [8.409, 8.034, 5.303], [5.873, 8.886, 7.742], [8.767, 4.806, 12.428], [0.693, 5.272, 6.879], [5.2, 10.129, 11.371], [6.44, 9.197, 11.93], [3.574, 0.929, 6.087], [9.287, 2.164, 8.678], [5.216, 2.75, 9.716], [3.861, 0.274, 7.562], [3.894, 9.216, 11.733], [2.281, 0.068, 5.575], [0.545, 9.337, 9.302], [5.244, 5.571, 11.546], [1.608, 4.043, 11.737], [10.412, 6.563, 13.673], [1.238, 6.517, 9.688], [9.756, 1.505, 10.085], [8.834, 6.071, 16.254], [2.519, 8.557, 11.18], [7.872, 6.982, 7.626], [10.147, 10.115, 5.524], [5.003, 0.852, 5.288], [6.526, 6.486, 11.202], [0.16, 7.793, 9.756], [0.218, 3.897, 7.544], [9.212, 3.183, 12.517], [8.706, 2.639, 13.917], [9.927, 5.966, 6.108], [1.153, 6.205, 8.107], [5.428, 4.122, 12.336], [7.592, 0.254, 5.298], [4.353, 6.5, 12.527], [3.555, 4.084, 8.052], [8.853, 2.109, 11.292], [8.087, 6.038, 14.736], [0.339, 3.183, 12.345], [1.062, 7.672, 13.934], [6.264, 4.364, 6.293], [8.887, 6.206, 13.262], [9.91, 10.382, 9.902], [1.065, 5.172, 10.624], [4.898, 4.13, 8.966], [0.805, 2.168, 9.827], [6.743, 2.852, 5.844], [3.355, 4.049, 6.426], [5.051, 1.022, 12.186], [0.94, 9.397, 7.677], [4.732, 4.597, 5.738], [8.635, 9.6, 5.826], [7.604, 8.399, 9.768], [4.688, 9.688, 21.896], [2.23, 0.754, 15.467], [8.701, 9.792, 18.17], [6.003, 4.44, 19.936], [9.858, 4.357, 18.367], [7.457, 0.942, 23.656], [2.159, 9.687, 21.69], [0.917, 2.689, 23.278], [7.456, 7.945, 23.668], [0.9, 8.073, 19.863], [7.456, 4.438, 23.662], [5.013, 4.443, 23.704], [4.818, 1.076, 17.817], [5.013, 7.937, 23.707], [4.692, 2.691, 21.891], [8.604, 7.822, 19.924], [8.546, 0.997, 20.052], [8.55, 4.506, 19.997], [3.309, 4.45, 20.057], [3.539, 9.924, 18.076], [6.162, 2.689, 23.285], [9.935, 9.688, 21.899], [4.546, 4.422, 18.483], [5.488, 6.214, 18.177], [7.168, 2.738, 19.566], [5.015, 0.941, 23.707], [7.408, 6.198, 21.707], [6.16, 9.688, 23.288], [8.044, 5.69, 17.681], [6.142, 8.013, 19.836], [9.819, 1.079, 18.291], [0.912, 6.189, 23.281], [1.998, 2.62, 19.552], [2.126, 9.779, 19.548], [3.283, 0.978, 20.105], [3.574, 7.939, 22.176], [6.156, 6.19, 23.288], [0.829, 4.371, 19.832], [0.6, 2.742, 17.929], [8.821, 7.941, 22.189], [5.487, 0.991, 15.965], [7.406, 9.69, 21.703], [7.085, 6.173, 19.557], [4.691, 6.191, 21.888], [10.269, 4.443, 23.709], [4.358, 7.936, 16.334], [2.21, 7.942, 23.654], [6.056, 1.004, 19.497], [9.937, 6.193, 21.895], [1.819, 6.187, 19.61], [7.231, 9.768, 19.575], [3.394, 2.665, 18.044], [3.577, 4.44, 22.173], [6.1, 9.612, 17.836], [8.553, 2.678, 18.082], [2.163, 2.692, 21.69], [9.87, 0.763, 16.248], [2.21, 4.436, 23.647], [4.741, 8.186, 18.318], [3.579, 0.939, 22.173], [8.825, 4.441, 22.188], [10.27, 0.941, 23.707], [9.939, 2.693, 21.895], [0.915, 9.687, 23.28], [0.803, 0.894, 19.668], [8.827, 0.94, 22.185], [2.21, 0.937, 23.644], [3.371, 7.91, 19.882], [9.963, 8.11, 18.43], [2.161, 6.196, 21.694], [10.268, 7.937, 23.712], [7.412, 2.695, 21.701], [0.831, 9.566, 17.791], [0.205, 6.244, 18.323], [2.902, 5.8, 17.868], [0.894, 10.216, 16.016], [4.622, 5.268, 10.086], [4.596, 2.672, 11.414], [5.895, 3.008, 17.844], [7.837, 9.782, 15.679], [9.878, 4.83, 16.269], [3.397, 6.433, 16.227], [0.861, 2.944, 15.159], [4.13, 4.991, 15.327], [3.955, 9.858, 14.558], [1.674, 8.225, 12.529], [1.997, 4.714, 13.166], [2.329, 6.936, 14.708], [3.425, 5.582, 13.738], [6.476, 3.338, 15.082]]}, "structure_after_r2SCAN": {"cell_angstrom": [10.5, 10.5, 29.0], "elements": "O O O O Si O O Si Si Si O O Si O O O O Si Si O O O O O Si Si O Si O O O O O Si Si Si O Si Si Si Si O O O O O O Si O O O O O O O O O O Si Si Si O O Si O O Si O O O Si O O O O O Hf O O Hf O O O O Hf O O O O O O O Hf O Hf O Hf O O Hf O O Hf Hf Hf Hf O Hf Hf O O Hf O O Hf O O O O O O Hf Hf O Hf O O O O O Hf Hf Hf O O Hf O Hf O O Hf O O O O O O Ga O Ga O Ba O Ga Ba O Ba O O O Ga Ba", "tags": "101101000001100010010001011001010111111110001101100101011110111010010001211112222122122111112211122211121112211212122121211121121212222212211222111111111111111111", "positions_angstrom": [[2.701, 7.344, 10.13], [8.428, 9.501, 7.435], [0.757, 9.271, 14.63], [2.903, 3.18, 11.361], [6.46, 1.243, 5.958], [8.541, 7.691, 12.284], [7.334, 5.438, 5.675], [0.918, 10.482, 6.473], [5.293, 10.36, 8.203], [8.407, 6.592, 6.134], [3.147, 2.494, 6.042], [9.314, 8.125, 16.307], [7.323, 7.987, 11.243], [2.041, 4.934, 6.012], [6.105, 4.55, 7.925], [6.341, 0.931, 7.551], [5.319, 10.414, 9.787], [0.314, 2.493, 8.285], [7.405, 8.448, 8.13], [1.919, 9.797, 10.136], [0.814, 1.424, 7.195], [8.409, 8.034, 5.303], [5.873, 8.886, 7.742], [8.903, 4.981, 12.434], [0.693, 5.272, 6.879], [5.266, 10.196, 11.354], [6.492, 9.254, 11.906], [3.574, 0.929, 6.087], [9.287, 2.164, 8.678], [5.237, 2.769, 9.725], [3.861, 0.274, 7.562], [3.94, 9.322, 11.698], [2.281, 0.068, 5.575], [0.57, 9.398, 9.303], [5.32, 5.65, 11.488], [1.71, 4.169, 11.734], [10.512, 6.83, 13.667], [1.31, 6.601, 9.658], [9.781, 1.554, 10.102], [8.959, 6.559, 16.109], [2.595, 8.669, 11.08], [7.872, 6.982, 7.626], [10.147, 10.115, 5.524], [5.003, 0.852, 5.288], [6.632, 6.537, 11.174], [0.217, 7.853, 9.764], [0.218, 3.897, 7.544], [9.301, 3.336, 12.502], [8.764, 2.811, 13.894], [9.927, 5.966, 6.108], [1.153, 6.205, 8.107], [5.514, 4.225, 12.307], [7.592, 0.254, 5.298], [4.426, 6.631, 12.401], [3.555, 4.084, 8.052], [8.934, 2.223, 11.312], [8.16, 6.371, 14.636], [0.423, 3.345, 12.335], [1.172, 7.951, 13.846], [6.264, 4.364, 6.293], [9.018, 6.422, 13.197], [9.938, 10.427, 9.941], [1.177, 5.279, 10.62], [4.898, 4.13, 8.966], [0.823, 2.206, 9.82], [6.743, 2.852, 5.844], [3.355, 4.049, 6.426], [5.156, 1.093, 12.171], [0.94, 9.397, 7.677], [4.732, 4.597, 5.738], [8.635, 9.6, 5.826], [7.642, 8.469, 9.74], [4.911, 10.246, 21.688], [2.326, 1.231, 15.254], [8.884, 10.328, 17.973], [6.197, 4.984, 19.74], [10.054, 4.899, 18.205], [7.68, 1.499, 23.448], [2.382, 10.244, 21.482], [1.14, 3.246, 23.07], [7.68, 8.502, 23.46], [1.072, 8.625, 19.672], [7.68, 4.994, 23.454], [5.237, 5.0, 23.497], [4.986, 1.613, 17.69], [5.236, 8.494, 23.499], [4.915, 3.248, 21.683], [8.796, 8.368, 19.721], [8.76, 1.544, 19.849], [8.749, 5.044, 19.815], [3.515, 4.991, 19.857], [3.711, 10.443, 17.851], [6.385, 3.246, 23.077], [10.158, 10.245, 21.691], [4.742, 4.965, 18.285], [5.68, 6.761, 17.982], [7.371, 3.285, 19.368], [5.238, 1.498, 23.499], [7.631, 6.754, 21.499], [6.384, 10.246, 23.08], [8.208, 6.189, 17.544], [6.321, 8.561, 19.651], [10.018, 1.608, 18.11], [1.135, 6.746, 23.073], [2.201, 3.171, 19.355], [2.315, 10.309, 19.339], [3.508, 1.524, 19.872], [3.797, 8.496, 21.968], [6.379, 6.747, 23.08], [1.028, 4.925, 19.651], [0.786, 3.279, 17.768], [9.044, 8.498, 21.981], [5.615, 1.515, 15.822], [7.63, 10.248, 21.495], [7.26, 6.718, 19.382], [4.914, 6.748, 21.68], [10.492, 5.0, 23.501], [4.562, 8.433, 16.128], [2.433, 8.499, 23.446], [6.269, 1.543, 19.327], [10.16, 6.75, 21.687], [2.002, 6.746, 19.423], [7.43, 10.302, 19.38], [3.573, 3.218, 17.841], [3.8, 4.997, 21.965], [6.281, 10.157, 17.656], [8.749, 3.209, 17.877], [2.387, 3.249, 21.482], [10.047, 1.249, 16.075], [2.433, 4.993, 23.439], [4.934, 8.727, 18.119], [3.802, 1.496, 21.965], [9.048, 4.998, 21.98], [10.493, 1.498, 23.5], [10.162, 3.25, 21.687], [1.138, 10.244, 23.072], [1.014, 1.422, 19.469], [9.05, 1.497, 21.977], [2.433, 1.494, 23.436], [3.566, 8.463, 19.684], [10.137, 8.64, 18.218], [2.384, 6.753, 21.486], [10.491, 8.494, 23.504], [7.635, 3.252, 21.493], [1.015, 10.069, 17.589], [0.4, 6.787, 18.125], [3.092, 6.355, 17.712], [1.024, 10.659, 15.802], [4.675, 5.315, 10.048], [4.67, 2.752, 11.437], [6.083, 3.528, 17.678], [7.95, 10.418, 15.476], [10.042, 5.35, 16.127], [3.622, 6.922, 16.07], [0.977, 3.392, 15.085], [4.326, 5.405, 15.276], [4.08, 10.36, 14.463], [1.691, 8.333, 12.37], [2.125, 4.886, 13.134], [2.449, 7.222, 14.599], [3.506, 5.835, 13.688], [6.622, 3.83, 15.005]]}, "run_times": ["melt and quench of 2 cells with the learned potential PET-MAD, 64 runs (162 atoms): 2,363 to 5,085 s each on 4 vCPUs (AMD EPYC, Intel Xeon).", "r²SCAN relaxation, 128 runs (162 atoms): 105 to 721 s each on 16 vCPUs (AMD EPYC, Intel Xeon).", "HSE06 single point, 4 runs (162 atoms): 420 to 1,134 s each on 16 vCPUs (AMD EPYC, Intel Xeon)."]}